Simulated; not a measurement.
{"formula": "Cs5BiMo4O16", "space_group": "C2/c", "property": "point defect", "of": {"defect": "Pr on Bi's site"}, "method": {"name": "HSE06 supercell at one k-point, with the atoms held where r²SCAN left them after a search in PBEsol, and corrected for its size, with the 4f electrons of Pr held in the core, as many as Pr³⁺ has", "program": "VASP 6.6.1, with our DFT code for the band gap and the permittivities, and pydefect 0.10.1 for the correction", "known_error": "This sort of defect wasn't checked systematically, but donors' levels deeper than 0.1 eV were 0.3 eV from measured ones on average, and anion vacancies' 0.5 eV; any level at which the 4f shell of Pr gains or loses an electron is missing, and so is any charge that needs one."}, "notes": ["Charges from +4 to −2 were calculated, in a supercell of 104 atoms whose images lie 11.0 Å apart. There, at one mean-value k-point, away from Γ, VASP relaxed 22 defect structures with PBEsol, and then, with r²SCAN, the best at each charge that the defect held. A relaxation stops, often at its first step in the second functional, once it is predicted to gain under 4 meV more in the first or 8 meV in the second, and that gain is counted. One that runs out of steps may have up to 50 meV left. The size correction (after Kumagai and Oba) uses a static permittivity of 7.6 to 14.1 by axis.", "The 4f electrons of Pr are held in the core, so any band edge, level or trapping that they would bring is left out.", "An electron that might trap itself beside it wasn't sought. This Pr has no valence electron left to give once the defect's charge is 0, so at +2 and +4 the further holes are on the host's atoms. Only the nearest neighbours are listed, so longer bonds may be left out.", "In such a compound of Bi and Mo, HSE06's gap may be too wide as well as too narrow, and the levels' depths err with it.", "The remaining notes are on the crystal's structure and ground state.", "With spin–orbit coupling a gap in r²SCAN is usually too narrow, so it needn't be nearer the real one than the gap without."], "caution": "The crystal's structure or ground state is in some doubt; see the notes after the results.", "structure": {"cell": {"a": 8.393, "b": 25.449, "c": 10.475, "beta": 109.98}, "sites": [["Cs", "4e", 0, 0.0606, 0.25], ["Cs", "8f", 0.1106, 0.4405, 0.9434], ["Cs", "8f", 0.121, 0.1879, 0.948], ["Bi", "4e", 0, 0.3043, 0.25], ["Mo", "8f", 0.2094, 0.3122, 0.6386], ["Mo", "8f", 0.2247, 0.0725, 0.6468], ["O", "8f", 0.0027, 0.0753, 0.5799], ["O", "8f", 0.0268, 0.31, 0.4829], ["O", "8f", 0.1084, 0.1792, 0.4024], ["O", "8f", 0.1918, 0.363, 0.7453], ["O", "8f", 0.1893, 0.3658, 0.2648], ["O", "8f", 0.1996, 0.4388, 0.4862], ["O", "8f", 0.2119, 0.4809, 0.2419], ["O", "8f", 0.2284, 0.2511, 0.727]], "relaxed_in": "r²SCAN", "starting_structure": "a calculated one from the Materials Project"}, "values": {"host_band_gap_eV": 4.87, "stable_charges": null, "transition_levels": [{"charges": "+4/+2", "above_valence_band_eV": null, "below_conduction_band_eV": null}, {"charges": "+2/0", "above_valence_band_eV": null, "below_conduction_band_eV": null}]}, "ground_state": {"method": "r²SCAN", "program": "our DFT code", "energy_above_hull_meV_per_atom": 0, "magnetic_order": "none"}, "notes_on_the_results": {"notes": ["VASP then ran HSE06 on six of the defect's structures and on the perfect cell, with the atoms held. Those are the states that were stable in r²SCAN or might become so, and the hybrid hasn't tested any other charge. The valence-band top is the perfect cell's highest level, moved by r²SCAN's step from its k-point to the true top, and the gap of 4.9 eV is HSE06's by our DFT code. These values leave out spin–orbit coupling, which narrows the ground state's gap by 0.45 eV.", "The study in r²SCAN has these doubts. At a charge of +4, but for the move of the valence-band top to HSE06's, holes are bound hardly more deeply than in the perfect crystal, if at all, and may lie on the host. So that charge isn't counted. At a charge of +2, but for the move of the valence-band top to HSE06's, holes are bound hardly more deeply than in the perfect crystal, if at all, and may lie on the host. So that charge isn't counted. Whether a charge more positive than 0 is stable isn't known, since that turns on an energy that this method can't give. The hybrid ran only on its structures, so a level beside a charge of +4 and +2 isn't settled here either.", "As the Fermi level rises through the gap, the defect's charge seems to go from +4 to +2, then 0. (+4/+2) isn't settled, and came out 0.67 eV above the valence-band top and 4.19 eV below the conduction-band bottom. It takes more than one electron at once (negative U), and there the charge +3 lies 0.31 eV higher. (+2/0) isn't settled, and came out 1.01 eV above the valence-band top and 3.86 eV below the conduction-band bottom. It takes more than one electron at once (negative U), and there the charge +1 lies 0.31 eV higher. No negative state was found to be stable in the gap.", "Counting from the valence-band top, the study from r²SCAN's energies, in the same gap, has (+4/+2) at 0.67 eV; (+2/0) at 1.05 eV. Not all of that study's levels are settled.", "At a charge of 0, it has 6 O at 2.37 to 2.50 Å, where Bi had 6 O at 2.20 to 2.62 Å. At a charge of +2, it has 7 O at 2.38 to 2.66 Å, where Bi had 6 O at 2.20 to 2.62 Å. At a charge of +4, it has 6 O at 2.33 to 2.49 Å, where Bi had 6 O at 2.20 to 2.62 Å.", "The remaining notes are on the crystal's structure and ground state.", "The ground state's band edges weren't searched for again with spin–orbit coupling, so its gap with that may be too wide.", "Without spin–orbit coupling, a wide gap in r²SCAN of an oxide of Bi is typically within about 10% of the measured edge of absorption."]}, "run_times": {"this_property": ["Our DFT code, r²SCAN single point (52 atoms, 10 k-points): 12 s on 16 vCPUs (AMD EPYC).", "Our DFT code, HSE06 single point with band energies (52 atoms, 6 k-points, bands at 1 k-point): 6.3 min on 32 vCPUs (Intel Xeon).", "Our DFT code, r²SCAN single point with band energies (52 atoms, 20 k-points, bands at 4 k-points): 53 s on 16 vCPUs (Intel Xeon).", "Our DFT code, r²SCAN DFPT Γ-point phonons, permittivity and Born charges with their ground state (52 atoms, 10 k-points, further k-points of its own for the field's response): 4.5 min on 16 vCPUs (AMD EPYC).", "pydefect, finite-size charge corrections, 35 runs: 2 to 8 s each on 4 vCPUs, summing to 97 s.", "Its runs, timed or not, include those on the perfect crystal, and the semilocal search for the defect's structures."]}}